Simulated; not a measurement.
{"formula": "Er2HfS5", "space_group": "Pnma", "property": "doping limits", "method": {"name": "r²SCAN supercells of the charged native defects, at one k-point, corrected for their size, and set against HSE06's band edges", "program": "VASP 6.6.1, with our DFT code for the band edges and the permittivity, and pydefect 0.10.1 for the correction", "known_error": "Where two crystals' limits differed by 0.75 eV or more, the one with the lower value had reached the higher measured carrier density in 26 of 26 p-type pairs, mostly against three oxides, and 36 of 47 n-type ones, and in wide gaps the limits can be too hopeful by 0.7 eV or more."}, "notes": ["The limits are from vacancies of Er, Hf and S; interstitial Er, Hf and S; the antisites S on Er, S on Hf, Er on S, Hf on S, Hf on Er and Er on Hf. Of the sites of S, only three were calculated. Net charges are in brackets, with any spin. With its electrons paired, each is taken at its usual charges, or, if it has none, at growing charges of both signs, up to one that is too great for it, and beyond 4 only as far as its ions' full charges lead. Unpaired electrons are tried where one of those states has a level for them. A listed state needn't be the defect's stable one anywhere in the gap, and at a high charge may include carriers that the host traps beside it. The supercell has 64 atoms, and its images lie 10.5 Å apart. There, at one mean-value k-point, away from Γ, VASP relaxed 127 defect structures with PBEsol, and then, with r²SCAN, each defect's best at each charge that it held. A relaxation stops, often at its first step in the second functional, once it is predicted to gain under 4 meV more in the first or 8 meV in the second, and that gain is counted. One that runs out of steps may have up to 50 meV left. The size correction (after Kumagai and Oba) uses a static permittivity of 16.8 to 19.1 by axis.", "A limit is the Fermi level at which the first of these native defects costs nothing, and says nothing of whether a dopant dissolves or is shallow.", "The remaining notes are on the crystal's structure and ground state.", "Er is calculated as trivalent, with its 4f electrons held in the core, so their moment and levels are left out. Its PAW file is pslibrary's, regenerated with an added f projector that was set by agreement with VASP.", "The gap in r²SCAN is typically 20 to 30% too narrow, by our tests.", "The ground state's values with spin–orbit coupling are our DFT code's without it, plus the changes that VASP finds in r²SCAN, since our DFT code can't add it with our PAW files that hold 4f electrons in the core."], "structure": {"cell": {"a": 11.498, "b": 7.657, "c": 7.207}, "sites": [["Er", "8d", 0.1793, 0.003, 0.0191], ["Hf", "4c", 0.4951, 0.25, 0.0757], ["S", "4c", 0.2078, 0.25, 0.3081], ["S", "4c", 0.3193, 0.25, 0.8299], ["S", "4c", 0.497, 0.25, 0.4485], ["S", "8d", 0.0956, 0.036, 0.6598]], "relaxed_in": "r²SCAN", "starting_structure": "a calculated one from the Materials Project"}, "values": {"host_band_gap_eV": 2.08, "p_type_limit_above_valence_band_eV": 0.04, "n_type_limit_below_conduction_band_eV": -0.27, "growth_for_these_limits": "the best for each doping"}, "ground_state": {"method": "r²SCAN", "program": "our DFT code", "energy_above_hull_meV_per_atom": 25, "magnetic_order_without_4f_moments": "none"}, "notes_on_the_results": {"notes": ["Aligned by the mean electrostatic potential, HSE06's valence-band top lies 0.35 eV below r²SCAN's, and its conduction-band bottom 0.12 eV above r²SCAN's, whose gap is 1.60 eV with the supercell's settings. These values leave out spin–orbit coupling, which narrows the ground state's gap by 0.05 eV. The 4f electrons of Er are held in the core, so any band edge, level or trapping that they would bring is left out. The chemical potentials are bounded by the crystal's competing phases, calculated in our DFT code with r²SCAN at 0 K. Any lower form of its own formula is ignored. These energies put the crystal 25 meV per atom above its competing phases of other formulas, which is within the functional's error, so it is taken as level with them, which narrows the chemical potentials' range or fixes them.", "p-type limit: 0.04 eV, counted from the valence-band top into the gap. With the Fermi level there, Hf on Er (+) costs nothing. By HSE06's edges that is too near the edge to tell whether p-type doping is hindered. This is with chemical potentials, counted from the elements at 0 K, of −5.91 eV for Er, −5.27 eV for Hf and −0.07 eV for S, in equilibrium with solid Er₂S₃ (structure by analogy), solid HfS₂ from the Materials Project and solid HfS₃ from the Materials Project. The limit depends on how stable solid Er₂S₃ really is, for which only a predicted structure was used.", "In that growth, with the Fermi level at the valence-band top, the formation energies, in the order in which the donors would pin it, are −0.04 eV for Hf on Er (+), 0.01 eV for the S vacancy (2+), 2.58 eV for Hf on S (6+), 2.49 eV for Er on S (5+), 3.00 eV for Hf on S (5+, spin 1/2), 2.76 eV for interstitial Hf (4+), 3.24 eV for Er on S (4+, spin 1/2), 3.80 eV for Hf on S (4+), 3.66 eV for interstitial Er (3+), 2.61 eV for S on Hf (2+), 4.21 eV for interstitial Hf (3+, spin 1/2), 4.48 eV for Er on S (3+), 4.95 eV for Hf on S (3+, spin 1/2), 1.71 eV for the S vacancy (+, spin 1/2), 1.98 eV for S on Hf (+, spin 1/2), 2.12 eV for S on Er (+), 5.00 eV for interstitial Er (2+, spin 1/2), 6.04 eV for Er on S (2+, spin 1/2), 6.52 eV for Hf on S (2+) and 8.03 eV for Er on S (+). Where a defect costs more at a greater charge, by these energies it never takes that charge with the Fermi level in the gap. Hf on Er (+) has 8 S at 2.65 to 2.91 Å, where Er had 8 S at 2.77 to 2.96 Å.", "n-type limit: −0.27 eV, counted from the conduction-band bottom into the gap, and so inside the band. Only with the Fermi level there would the Er vacancy (3−) cost nothing. By HSE06's edges that is too near the edge to tell whether n-type doping is hindered. This is with chemical potentials, counted from the elements at 0 K, of −3.13 eV for Er, −1.56 eV for Hf and −1.93 eV for S, in equilibrium with solid Er₂S₃ (structure by analogy), solid HfS₂ from the Materials Project and solid ErHf₄S₈ (structure by analogy). The limit depends on how stable solid ErHf₄S₈ really is, for which only a predicted structure was used.", "In that growth, with the Fermi level at the conduction-band bottom, the formation energies, in the order in which the acceptors would pin it, are 0.81 eV for the Er vacancy (3−), 0.30 eV for Er on Hf (−), 3.37 eV for the Hf vacancy (4−), 4.14 eV for the Hf vacancy (3−, spin 1/2), 4.35 eV for S on Er (3−), 3.74 eV for interstitial S (2−), 5.18 eV for S on Er (2−, spin 1/2), 6.94 eV for S on Hf (2−), 6.98 eV for Hf on S (2−), 4.54 eV for interstitial S (−, spin 1/2), 5.70 eV for S on Er (−), 7.52 eV for S on Hf (−, spin 1/2) and 8.26 eV for Er on S (−). Around the Er vacancy (3−), its 8 nearest S (at first 2.77 to 2.96 Å away) move by up to 0.2 Å outwards.", "S on Er (3+), S on Er (2+), S on Hf (4+) and S on Hf (3+) are left out, since each doesn't hold that charge here, and takes electrons from the valence band or from distant atoms. The S vacancy (2−), the S vacancy (−), S on Er (5−), S on Er (4−), S on Hf (4−), S on Hf (3−), Er on S (3−), Er on S (2−), Hf on S (4−), Hf on S (−) and Hf on S (3−) are left out, since each doesn't hold that charge here, and gives electrons to the conduction band or to distant atoms. Whether a defect holds a charge was tested only in PBEsol or r²SCAN, so a state that is left out might be held with the Fermi level between r²SCAN's band edge and HSE06's. Both limits lie beyond r²SCAN's own band edges, so such a state could pin the Fermi level sooner. A hole or an electron in a wide orbital that is made of a band's own states is taken to move with that band's edge from r²SCAN to HSE06. The formation energies above include that change, which is 0.12 eV for interstitial Hf (3+, spin 1/2), 0.71 eV for S on Hf (2+), 0.24 eV for Er on S (−) and 0.24 eV for Hf on S (2−)."]}, "run_times": {"this_property": ["Our DFT code, r²SCAN single point (32 atoms, 18 k-points): 33 s on 4 vCPUs (Intel Xeon).", "Our DFT code, HSE06 single point (32 atoms, 18 k-points): 3.0 min on 32 vCPUs (Intel Xeon).", "Our DFT code, r²SCAN single point with band energies (32 atoms, 32 k-points, bands at 4 k-points): 16 s on 16 vCPUs (AMD EPYC).", "Our DFT code, r²SCAN DFPT Γ-point phonons, permittivity and Born charges with their ground state (32 atoms, 24 k-points, 144-point k-mesh for the field's response in a reduced basis): 31 min on 16 vCPUs (AMD EPYC).", "pydefect, finite-size charge corrections, 163 runs: 2 to 4 s each on 4 vCPUs, summing to 6.9 min.", "Its runs, timed or not, include those on the perfect crystal, and any on an element, but not those behind its hull of competing phases."]}}